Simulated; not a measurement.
{"material": "amorphous Si₆₇Al₂₁Ge₁₂ oxide", "family": "silicate glasses and oxynitrides", "design": {"base": "Si", "second": "Al", "second_percent": 21, "third": "Ge", "third_percent": 12, "fourth": null, "fourth_percent": 0, "nitrogen": 0}, "nominal_atomic_percent": {"Al": 7.25, "Ge": 4.15, "O": 65.46, "Si": 23.14}, "method": "One cell of this glass, which learned potentials quenched from the melt and DFT then relaxed. One cell's values scatter about the glass's. Springs kept the hot anions from pairing. So fast a quench leaves more disorder than a real glass has, and the composition may really crystallise or unmix. VASP then calculated the cells in r²SCAN+rVV10 at one k-point, without spin. A cell counts as relaxed if no force is over 0.15 eV/Å. A learned potential proposes how the ions follow a strain or a field, and directions in which it slides are pinned. That can leave one cell's modulus a fifth too high. The moduli are Voigt's averages, an upper bound. Neighbours are counted within 1.32 times the cation's usual distance to its three nearest anions, and their means are over the cations. The mean bond length averages each kind of bond's median. The formation energy is from the elements' crystals and molecules, whose runs had their own cutoff and k-meshes, with no correction. The electrons' responses are plain r²SCAN's. The spectrum is of independent electrons on a finer mesh, with the empty bands raised by HSE06's shift. Tauc's line is fitted where α is 30,000 to 100,000 per cm, and no gap is given where it ends well below the cells' lowest transitions. The index is at 633 nm, from ε∞ in a finite field, with that spectrum's dispersion.", "check_against_measurements": {"summary": "Against measurements on dense films and bulk glasses of oxides and oxynitrides, this method's mean error, and its root-mean-square error in a change, were: density 1% low and 5% (45 cases); Young's modulus 18% low and 21% (29 cases); index 1% high and 3% (34 cases); dielectric constant κ 3% low and 37% (76 cases); Tauc gap 13% low and 23% (31 cases, and 1 with no value). Over amorphous materials of all sorts, they were 1% high and 2% for 50 bond lengths, and 1% high and 13% for 53 coordination numbers. No formation energy or thermal conductivity was compared.", "properties": {"density": {"bar": "met", "least_change_taken_as_resolved": "12%"}, "Young's modulus": {"bar": "missed, with an error in a change of 21% (23% among films), against a bar of 11% and 64% for predicting no change", "least_change_taken_as_resolved": "26%"}, "refractive index": {"bar": "missed, with an error in a change of 4.1% among films, against a bar of 3.5% and 19% for predicting no change", "least_change_taken_as_resolved": "7%"}, "dielectric constant κ": {"bar": "missed, with an error in a change of 37% (45% among films), against a bar of 15% and 90% for predicting no change", "least_change_taken_as_resolved": "57%"}, "Tauc gap": {"bar": "missed, with an error in a change of 23%, against a bar of 9% and 39% for predicting no change", "least_change_taken_as_resolved": "26%"}, "mean bond length": {"bar": "missed, with an error in a change of 2.7% among films, against a bar of 2% and 22% for predicting no change", "least_change_taken_as_resolved": "4%"}, "mean coordination number": {"bar": "missed, with an error in a change of 13% (15% among films), against a bar of 10% and 69% for predicting no change", "least_change_taken_as_resolved": "17%"}}}, "atoms_in_the_cell": {"Al": 8, "Ge": 4, "O": 66, "Si": 23}, "density_g_per_cm3": 2.459, "youngs_modulus_gpa": 67.672, "mean_coordination": 4.0, "mean_bond_length_angstrom": 1.662, "formation_energy_ev_per_atom": -2.86, "static_dielectric_constant": 4.444, "refractive_index": 1.502, "tauc_gap_ev": 5.986, "bulk_modulus_gpa": 41.623, "shear_modulus_gpa": 27.531, "electronic_dielectric_constant": 2.228, "hse06_gap_between_levels_at_gamma_ev": 5.03, "failures": [], "structure_from_the_learned_potential": {"cubic_cell_side_angstrom": 11.439, "positions_angstrom": {"Al": [[7.909, 6.184, 5.083], [7.919, 7.267, 7.68], [5.638, 7.121, 10.016], [2.273, 1.213, 7.036], [9.375, 4.079, 9.919], [9.038, 1.812, 7.602], [9.181, 8.757, 3.92], [9.386, 6.662, 2.257]], "Ge": [[3.021, 4.868, 3.521], [2.065, 2.112, 4.103], [6.998, 2.758, 10.12], [4.513, 0.224, 4.676]], "O": [[6.033, 9.256, 1.807], [7.144, 0.577, 2.313], [10.46, 2.471, 6.88], [9.206, 1.071, 0.582], [6.488, 2.972, 4.113], [11.387, 10.382, 9.716], [11.106, 7.141, 7.287], [2.519, 7.75, 4.777], [8.539, 1.343, 4.367], [1.001, 0.528, 7.888], [5.568, 2.572, 9.2], [2.35, 10.191, 10.737], [11.316, 9.805, 7.192], [9.713, 0.311, 8.144], [1.136, 8.559, 2.731], [10.154, 8.555, 5.282], [5.852, 8.76, 10.567], [8.47, 7.13, 3.706], [4.696, 10.826, 0.351], [3.305, 9.294, 8.017], [6.846, 6.722, 8.837], [7.339, 10.699, 0.066], [0.306, 8.649, 0.205], [3.997, 7.089, 9.404], [1.495, 2.381, 5.834], [10.08, 5.09, 8.748], [4.9, 0.006, 8.512], [2.428, 0.385, 1.263], [6.751, 1.821, 0.095], [9.617, 3.01, 2.229], [8.778, 4.043, 4.543], [4.574, 4.442, 2.933], [10.053, 8.389, 2.279], [11.174, 3.218, 4.334], [7.152, 7.557, 6.066], [5.535, 9.563, 6.675], [1.493, 8.124, 9.424], [2.221, 6.147, 2.677], [3.719, 8.221, 2.433], [1.19, 0.76, 3.511], [8.521, 6.268, 0.827], [6.454, 5.5, 4.47], [5.645, 8.58, 4.241], [0.239, 1.748, 1.201], [2.371, 6.877, 7.323], [4.133, 10.543, 3.42], [9.031, 8.565, 7.77], [7.759, 2.439, 6.549], [2.037, 3.494, 3.105], [8.889, 5.931, 6.621], [10.405, 5.419, 2.915], [3.749, 1.761, 4.43], [6.933, 4.542, 1.955], [8.481, 2.658, 9.133], [0.013, 4.772, 6.425], [10.325, 3.374, 11.138], [6.231, 0.231, 4.81], [3.519, 1.194, 10.404], [11.406, 10.675, 1.826], [4.619, 7.1, 6.179], [7.698, 4.318, 10.754], [3.586, 11.313, 6.262], [5.896, 6.087, 11.433], [8.263, 10.184, 3.854], [3.412, 2.105, 7.922], [2.975, 5.212, 5.247]], "Si": [[4.352, 1.479, 9.043], [4.363, 10.337, 7.464], [7.186, 5.402, 0.584], [3.078, 6.709, 5.903], [6.125, 4.391, 3.371], [0.958, 0.507, 1.907], [3.249, 11.359, 11.381], [11.155, 11.036, 8.228], [2.385, 7.683, 3.162], [7.567, 0.161, 3.818], [0.007, 9.067, 1.719], [10.205, 2.321, 0.886], [4.912, 9.168, 2.942], [11.427, 3.238, 5.936], [5.976, 9.818, 0.265], [10.371, 8.55, 6.871], [7.846, 2.691, 4.975], [10.031, 3.97, 3.441], [7.661, 0.655, 0.791], [10.42, 5.698, 7.299], [2.846, 7.796, 8.594], [1.013, 9.349, 10.344], [5.7, 8.201, 5.788]]}}, "structure_relaxed_by_dft": {"cubic_cell_side_angstrom": 11.425, "positions_angstrom": {"Al": [[7.9, 6.154, 5.073], [7.918, 7.247, 7.666], [5.639, 7.111, 10.001], [2.262, 1.206, 7.03], [9.366, 4.08, 9.907], [9.022, 1.805, 7.599], [9.166, 8.745, 3.915], [9.382, 6.658, 2.256]], "Ge": [[3.009, 4.865, 3.49], [2.056, 2.113, 4.094], [6.987, 2.764, 10.106], [4.512, 0.232, 4.667]], "O": [[6.041, 9.233, 1.795], [7.129, 0.59, 2.317], [10.439, 2.471, 6.877], [9.193, 1.08, 0.587], [6.473, 2.972, 4.108], [11.366, 10.356, 9.72], [11.106, 7.135, 7.262], [2.524, 7.734, 4.774], [8.54, 1.354, 4.364], [0.999, 0.532, 7.904], [5.562, 2.558, 9.182], [2.356, 10.167, 10.714], [11.318, 9.794, 7.195], [9.697, 0.306, 8.143], [1.143, 8.584, 2.745], [10.15, 8.565, 5.271], [5.862, 8.749, 10.54], [8.466, 7.117, 3.706], [4.69, 10.806, 0.352], [3.284, 9.27, 7.987], [6.851, 6.702, 8.829], [7.331, 10.702, 0.059], [0.323, 8.629, 0.221], [4.003, 7.084, 9.387], [1.487, 2.366, 5.827], [10.072, 5.096, 8.742], [4.88, 11.425, 8.504], [2.414, 0.371, 1.265], [6.736, 1.838, 0.102], [9.584, 3.019, 2.234], [8.76, 4.058, 4.549], [4.562, 4.447, 2.893], [10.045, 8.379, 2.286], [11.154, 3.211, 4.334], [7.148, 7.535, 6.061], [5.526, 9.547, 6.664], [1.486, 8.097, 9.415], [2.192, 6.149, 2.664], [3.723, 8.201, 2.426], [1.184, 0.747, 3.521], [8.519, 6.265, 0.825], [6.434, 5.502, 4.451], [5.651, 8.557, 4.23], [0.235, 1.762, 1.225], [2.366, 6.839, 7.315], [4.144, 10.524, 3.414], [9.028, 8.547, 7.759], [7.744, 2.435, 6.549], [2.017, 3.491, 3.084], [8.888, 5.924, 6.608], [10.403, 5.423, 2.92], [3.746, 1.769, 4.41], [6.934, 4.53, 1.948], [8.478, 2.659, 9.127], [0.029, 4.765, 6.419], [10.311, 3.386, 11.133], [6.233, 0.241, 4.818], [3.506, 1.194, 10.394], [11.37, 10.67, 1.824], [4.616, 7.083, 6.174], [7.691, 4.32, 10.741], [3.57, 11.301, 6.25], [5.889, 6.084, 11.422], [8.254, 10.175, 3.848], [3.398, 2.108, 7.906], [2.977, 5.187, 5.227]], "Si": [[4.334, 1.481, 9.03], [4.345, 10.32, 7.449], [7.181, 5.397, 0.583], [3.076, 6.679, 5.895], [6.109, 4.386, 3.355], [0.947, 0.508, 1.914], [3.242, 11.342, 11.37], [11.142, 11.022, 8.236], [2.382, 7.68, 3.158], [7.563, 0.171, 3.818], [0.009, 9.065, 1.726], [10.189, 2.332, 0.895], [4.918, 9.148, 2.932], [11.416, 3.228, 5.935], [5.977, 9.808, 0.256], [10.37, 8.545, 6.859], [7.829, 2.695, 4.974], [10.016, 3.972, 3.443], [7.646, 0.67, 0.794], [10.42, 5.692, 7.288], [2.837, 7.774, 8.578], [1.016, 9.326, 10.338], [5.698, 8.183, 5.779]]}}, "run_times": ["melt and quench on the learned potential PET-MAD-S 1.6 (with VASP's single points, to correct its pressure), 6 runs (96 to 104 atoms): 6,699 to 13,053 s each on 4 vCPUs (AMD EPYC).", "r²SCAN+rVV10 relaxation in VASP, 5 runs (96 to 104 atoms): 429 to 1,293 s each on 16 vCPUs (AMD EPYC, Intel Xeon).", "r²SCAN response to a field in VASP, 4 runs (96 to 101 atoms): 1,218 to 3,727 s each on 16 vCPUs (AMD EPYC).", "r²SCAN+rVV10 force constants in VASP, 4 runs (96 to 101 atoms): 1,364 to 2,256 s each on 16 vCPUs (AMD EPYC, Intel Xeon).", "r²SCAN+rVV10 elastic constants in VASP, 5 runs (96 to 104 atoms): 1,347 to 4,016 s each on 16 vCPUs (AMD EPYC).", "HSE06 levels in VASP, 4 runs (96 to 101 atoms): 163 to 214 s each on 16 vCPUs (AMD EPYC, Intel Xeon).", "r²SCAN optical spectrum in VASP, 4 runs (96 to 101 atoms): 475 to 686 s each on 16 vCPUs (AMD EPYC).", "r²SCAN response to a field in VASP (again, by damped steps, as the Born charges had missed their sum rule), 2 runs (96 to 101 atoms): 1,460 to 2,218 s each on 16 vCPUs (AMD EPYC, Intel Xeon).", "r²SCAN+rVV10 relaxation in VASP, with no result as it passed its time limit: 39,604 s on 16 vCPUs (AMD EPYC)."]}